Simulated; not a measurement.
{"formula": "Mg6Ag5Al", "space_group": "Immm", "property": "optical response and colour of a metal", "method": {"name": "r²SCAN", "program": "dft", "known_error": "In our tests on 21 metals, its reflectance near 633 nm missed the measured one by 4 percentage points in the median, but by 19 to 28 in copper, TiN and AuAl₂, and in an earlier test by 38 in VN."}, "notes": ["The spectrum is that of independent particles, without local fields or spin–orbit coupling. The free electrons' damping isn't calculated, but taken as 0.1 eV. The transitions between bands are smeared by 0.1 eV, and their lifetimes, which would smooth peaks and dips, are left out.", "A reflectance is a flat surface's at normal incidence, and the colour is that of its mirror reflection in daylight. They and ε are means over polarisations. The film is free-standing and has that mean ε, and the sunlight is AM1.5G. The sphere is far smaller than the wavelength, and a value for a range is a mean over photon energy.", "r²SCAN puts the filled d bands of Ag too high, so any transitions from them begin too low, in a true metal by some tenths of an eV.", "The lowest plasmon is taken as the first energy at which ε₁ rises through zero with an ε₂ under 2, or under 5 if that zero is sharp. The strongest peak of energy loss can lie far higher. Over 8 eV ε₁ often grazes zero, so the plasmon can be many eV wide, and another zero could have counted. Its energy hasn't been tested against measurement."], "values": {"unscreened_plasma_energy_of_free_electrons_eV": 7.02, "least_unscreened_plasma_energy_over_polarisations_eV": 6.68, "polarisation_of_plasmon_and_onset": "none, as they are those of the mean ε", "lowest_plasmon_eV": 9.27, "interband_onset_eV": null, "reflectance_percent": {"450 nm": 83, "550 nm": 81, "633 nm": 79, "650 nm": 78}, "permittivity_at_633_nm": {"ε1": -26, "ε2": 23}, "interband_ε2": {"0.5 eV": 68, "0.75 eV": 40, "1 eV": 22, "1.25 eV": 23, "1.5 eV": 32, "2 eV": 21, "3 eV": 4.9, "5 eV": 1.9}, "plasmonic_quality_−ε1/ε2_at_633_nm": 1.1, "colour_CIELAB": {"L*": 92, "a*": -1, "b*": -1, "C*": 2}, "sunlight_absorbed_by_an_opaque_piece_percent": 20, "daylight_through_a_10_nm_film_percent": 18, "width_of_hyperbolic_range_eV": 0.0, "absorption_of_a_small_sphere_in_water_um2_per_um3": {"400 to 700 nm": 9.3, "700 to 1350 nm": 3.2}, "mean_interband_ε2_from_800_to_2500_nm": 34}, "structure": {"cell": {"a": 4.64, "b": 6.708, "c": 13.995}, "sites": [["Mg", "4g", 0, 0.2418, 0], ["Mg", "8l", 0, 0.2536, 0.3302], ["Ag", "2b", 0, 0.5, 0.5], ["Ag", "4i", 0, 0, 0.1666], ["Ag", "4j", 0.5, 0, 0.3394], ["Al", "2c", 0.5, 0.5, 0]], "relaxed_in": "r²SCAN", "starting_structure": "a calculated one from the Alexandria database"}, "ground_state": {"method": "r²SCAN", "program": "dft", "energy_above_hull_meV_per_atom": 24, "magnetic_order": "none"}, "notes_on_the_results": {"notes": ["The free electrons' plasma energy is 7.02 eV (7.3 along a, 7.0 along b and 6.7 along c). With the transitions between bands, the lowest plasmon lies at 9.27 eV, where the mean ε₁ rises through zero and ε₂, with the free electrons' part, is 1.1.", "Up to 8 eV, the mean ε₂ of the transitions between bands has a local peak of 35 at 1.6 eV. It is already over 1 at 0.3 eV, the lowest energy that is looked at, so no onset is given. A clear window, in which it stays under 1 just above the plasmon, is looked for only where the plasmon lies under 5 eV.", "Between 0.5 and 5 eV, a small sphere of it in water absorbs with its most prominent peak at 4.97 eV, where its cross-section for each volume is 271 μm² per μm³ and ε is −3.2 + 1.8i. The sphere's plasmon needs ε₁ near −3.5 and a small ε₂."]}, "run_times": {"this_property": ["r²SCAN single point with independent-particle optics (12 atoms, 320 k-points, 160-point k-mesh for the optics, 146 bands, k·p interpolation between the k-points): 2.3 min on 4 vCPUs (AMD EPYC)."]}}